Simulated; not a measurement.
{"formula": "Hf3ZrO8", "space_group": "P1", "property": "core-level shift in X-ray photoemission", "of": {"line": "O 1s", "reference": "IrO₂, in space group 136"}, "method": {"name": "r²SCAN without spin–orbit coupling, with a core electron taken out of one atom in a supercell of 48 atoms, and the valence electrons relaxed (ΔSCF). Our own script subtracts the reference crystal's result", "program": "VASP 6.6.1, with our DFT code and pydefect 0.10.1 for a charged supercell's images", "known_error": "In our tests on 16 lines of oxides with a gap, 11 shifts were 0.4 to 1.5 eV above the measured ones, by 1.1 on average, and the others, which were Ti's and those of the narrow-gap Bi₂O₂Se, were up to 0.8 below them."}, "notes": ["The hole leaves the supercell charged. The screening part includes a correction of +0.53 eV for its periodic images, with the electrons' permittivity of 4.7 to 4.9 that our DFT code gives in r²SCAN.", "Counted from the valence band's top, as the known error's measurements of such crystals are too, a shift tells as much of that top as of the atom's charge. Counted from the Fermi level, as most spectra are, the line would lie higher by up to that top's real distance from the conduction band. The top is r²SCAN's, whose error differs between kinds of state, so a small shift between two crystals with unlike tops may be the functional's.", "The sites of O are numbered as the structure lists them, and a value without a site is the mean over its atoms.", "A positive shift is a higher binding energy than the reference's. The initial-state part is from the level's depth in the ground state, and the screening part is positive where the hole is screened less well than in the reference. Satellites, vibrations and surfaces are left out.", "The level's depth is from the crystal's own cell, and the screening part from two runs of the supercell with the same settings, with the hole and without. There the hole's atom is a species of its own, and the others may have softer PAW files.", "The reference was calculated at its measured structure.", "The remaining notes are on the crystal's structure and ground state.", "The gap in r²SCAN is typically 20 to 30% too narrow, by our tests."], "structure": {"cell": {"a": 5.041, "b": 5.069, "c": 5.256, "alpha": 90.09, "beta": 90.01, "gamma": 90.15}, "sites": [["Hf", "1a", 0, 0, 0], ["Hf", "1a", 0, 0.5007, 0.4353], ["Hf", "1a", 0.5346, 0.5004, 0.9356], ["Zr", "1a", 0.5329, 0.0008, 0.4989], ["O", "1a", 0.1954, 0.1417, 0.3358], ["O", "1a", 0.2008, 0.6429, 0.1035], ["O", "1a", 0.3369, 0.1406, 0.8374], ["O", "1a", 0.3373, 0.6371, 0.6027], ["O", "1a", 0.7301, 0.2514, 0.1981], ["O", "1a", 0.7312, 0.7498, 0.2353], ["O", "1a", 0.8069, 0.2504, 0.7001], ["O", "1a", 0.8076, 0.7491, 0.7367]], "relaxed_in": "r²SCAN", "starting_structure": "an ordered model of a disordered alloy, made by putting other elements into a structure from the Materials Project or the Crystallography Open Database and relaxing it with the learned potential PET-OMat"}, "values": {"binding_energy_from_the_valence_band_top_eV": 528.01, "binding_energy_shift_eV": -1.99, "initial_state_part_eV": -3.6, "screening_part_eV": 1.61, "binding_energy_from_the_valence_band_top_by_site_eV": {"O1": 527.78, "O2": 527.79, "O3": 527.78, "O4": 527.79, "O5": 528.24, "O6": 528.24, "O7": 528.22, "O8": 528.24}, "binding_energy_shift_by_site_eV": {"O1": -2.22, "O2": -2.21, "O3": -2.22, "O4": -2.21, "O5": -1.76, "O6": -1.76, "O7": -1.78, "O8": -1.76}, "initial_state_part_by_site_eV": {"O1": -3.79, "O2": -3.83, "O3": -3.8, "O4": -3.8, "O5": -3.41, "O6": -3.4, "O7": -3.4, "O8": -3.4}, "screening_part_by_site_eV": {"O1": 1.57, "O2": 1.62, "O3": 1.58, "O4": 1.59, "O5": 1.65, "O6": 1.64, "O7": 1.62, "O8": 1.64}, "counted_from": "the valence band's top", "reference_counted_from": "the Fermi level"}, "ground_state": {"method": "r²SCAN", "program": "our DFT code", "energy_above_hull_meV_per_atom": 20, "magnetic_order": "none"}, "run_times": {"this_property": ["Our DFT code, r²SCAN DFPT permittivity and Born charges with their ground state (12 atoms, 90 k-points, further k-points of its own for the field's response): 11 s on 16 vCPUs (AMD EPYC).", "pydefect, image-charge correction: 2 s on 4 vCPUs (Intel Xeon).", "Its runs, timed or not, include those on its reference."]}}